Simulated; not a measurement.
{"formula": "Mn6Co5Ir", "space_group": "Immm", "property": "Bader charges", "method": {"name": "r²SCAN, with Bader's analysis of the density", "program": "our DFT code", "known_error": "In our tests on over 100 crystals, our DFT code's and VASP's mean charges of an element differed by 0.01 e in the median, and by about 0.3 e at most, in perchlorates, where our DFT code's match a calculation with all the electrons."}, "notes": ["Sites are numbered by element in the order of the structure's list, and are given only where an element's atoms differ by 0.05 e or more.", "A Bader charge is not an oxidation state: in a salt it's usually smaller, and in an alloy it also counts how the atoms share the space.", "Our own script averages the atoms' charges, and gives any maximum of the density on a bond between two like atoms of a non-metal or metalloid to those atoms.", "Electrons between the atoms, as in an electride, count as an atom's unless the density has a maximum there.", "The values leave out spin–orbit coupling.", "The remaining notes are on the crystal's structure and ground state.", "r²SCAN puts the magnetic metals Cr, Fe and Co too low in energy beside many of their compounds, so one that has been made can seem unstable, most of all where that element is among its competing phases.", "r²SCAN can give a metal moments that are too large, or that the real one lacks, and can choose the wrong order.", "r²SCAN's large moments on Mn made several metals' volumes over 5% too large in our tests."], "values": {"mean_charges_e": {"Mn": 0.56, "Co": -0.4, "Ir": -1.33}, "charges_of_unlike_sites_e": {"Mn1": 0.59, "Mn2": 0.54, "Co1": -0.37, "Co2": -0.48, "Co3": -0.35}, "mean_basin_volumes_Å3": {"Mn": 10.4, "Co": 12.4, "Ir": 18.7}}, "structure": {"cell": {"a": 4.073, "b": 5.76, "c": 12.207}, "sites": [["Mn", "4g", 0, 0.2391, 0], ["Mn", "8l", 0, 0.255, 0.3295], ["Co", "2b", 0, 0.5, 0.5], ["Co", "4i", 0, 0, 0.1673], ["Co", "4j", 0.5, 0, 0.3349], ["Ir", "2c", 0.5, 0.5, 0]], "relaxed_in": "r²SCAN", "starting_structure": "a calculated one from the Alexandria database"}, "ground_state": {"method": "r²SCAN", "program": "our DFT code", "energy_above_hull_meV_per_atom": 64, "magnetic_order": "ferromagnetic"}, "run_times": {"this_property": ["Our DFT code, r²SCAN single point with Bader charges (12 atoms, 576 k-points, spin-polarised): 47 s on 16 vCPUs (AMD EPYC)."]}}